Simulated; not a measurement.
{"formula": "Cd4SeS3", "space_group": "Pmn2_1", "property": "point defect", "of": {"defect": "interstitial S"}, "method": {"name": "r²SCAN+rVV10 supercell at one k-point, searched from several starting structures in PBEsol, corrected for its size, and set against HSE06's band edges", "program": "VASP 6.6.1, with our DFT code for the band edges and the permittivity, and pydefect 0.10.1 for the correction"}, "notes": ["Charges from +2 to −2 were calculated, in a supercell of 48 atoms whose images lie 9.9 Å apart. There, at one mean-value k-point, away from Γ, VASP relaxed 16 defect structures with PBEsol, and then, with r²SCAN+rVV10, the best at each charge that the defect held. A relaxation stops, often at its first step in the second functional, once it is predicted to gain under 4 meV more in the first or 8 meV in the second, and that gain is counted. One that runs out of steps may have up to 50 meV left. The size correction (after Kumagai and Oba) uses a static permittivity of 8.8 to 9.4 by axis.", "The remaining notes are on the crystal's structure and ground state.", "The gap in r²SCAN+rVV10 is typically 20 to 30% too narrow, by our tests."], "caution": "Some of these results are doubtful; see the notes after them.", "values": {"host_band_gap_eV": 2.04, "stable_charges": [2, 1, 0], "transition_levels": [{"charges": "+2/+1", "above_valence_band_eV": 0.23, "below_conduction_band_eV": 1.82}, {"charges": "+1/0", "above_valence_band_eV": 0.52, "below_conduction_band_eV": 1.52}], "formation_energy_with_fermi_level_at_valence_band_top_eV": {"+2": 0.7, "+1": 0.93, "0": 1.45, "-1": 4.03, "-2": 5.88}, "formation_energy_with_fermi_level_in_mid_gap_eV": 1.45, "growth_for_these_energies": {"favours_the_defect": "most", "chemical_potentials_from_elements_at_0_K_eV": {"S": -0.12}, "in_equilibrium_with": ["elemental Se", "solid CdS from the Materials Project", "solid CdSe from the Materials Project"]}, "opposite_growth": {"chemical_potentials_from_elements_at_0_K_eV": {"S": -1.57}, "in_equilibrium_with": ["elemental Cd", "solid CdS from the Materials Project"], "adds_to_formation_energy_eV": 1.45}, "unpaired_electrons": {"+2": 0, "+1": 1, "0": 0}, "capture_of_a_carrier": {"charge_before": 1, "captures": "electron", "zero_phonon_line_eV": 1.52, "relaxation_energy_eV": 0.44, "mean_phonon_energy_meV": 28, "huang_rhys_factor": 15.4, "classical_barrier_to_nonradiative_capture_eV": 0.67, "emission_peak_if_radiative_eV": 1.08, "emission_width_at_300_K_eV": 0.37}}, "structure": {"cell": {"a": 8.371, "b": 7.25, "c": 6.812}, "sites": [["Cd", "2a", 0, 0.163, 0], ["Cd", "2a", 0, 0.8217, 0.4838], ["Cd", "4b", 0.2439, 0.6624, 0.9828], ["Se", "2a", 0, 0.1649, 0.6116], ["S", "2a", 0, 0.8295, 0.1113], ["S", "4b", 0.2491, 0.3342, 0.1104]], "relaxed_in": "r²SCAN+rVV10", "starting_structure": "a calculated one from the Alexandria database"}, "ground_state": {"method": "r²SCAN+rVV10", "program": "our DFT code", "energy_above_hull_meV_per_atom": 2, "magnetic_order": "none"}, "notes_on_the_results": {"notes": ["Aligned by the mean electrostatic potential, HSE06's valence-band top lies 0.34 eV below r²SCAN+rVV10's, and its conduction-band bottom 0.26 eV above r²SCAN+rVV10's, whose gap is 1.45 eV with the supercell's settings. Unless it is said below, a deep level stays put while those edges move, so its depth changes by that edge's shift.", "No negative state was found to be stable in the gap (though the crossing (0/−2) lies only 0.17 eV inside the conduction band).", "At a charge of 0, it has 1 S at 2.08 Å and 2 Cd at 2.50 to 2.54 Å, and one S atom has moved 1.1 Å away from it. At a charge of +1, with one unpaired electron and 71% of the atoms' spin on two S, it has 1 S at 2.02 Å, and one S atom has moved 1.0 Å away from it. At a charge of +2, it has 1 S at 2.08 Å and 1 Se at 2.28 Å, and one Cd atom has moved 0.9 Å away from it.", "At a charge of −2 it or the atoms near it can rearrange, but the best such structure that was found misses being stable by 0.34 eV where it comes nearest: it has 6 Cd at 2.63 to 2.73 Å, 2 S at 3.15 Å and 1 Se at 3.17 Å.", "These energies put the crystal 2 meV per atom above its competing phases of other formulas, which is within the functional's error, so it is taken as level with them, which narrows the chemical potentials' range or fixes them. From its element at 0 K, whatever else that would form, it costs 0.12 eV less.", "At a charge of +1 the defect can capture an electron from the conduction-band bottom, which frees 1.52 eV. The atoms then move, by 5.7 amu^½ Å in mass-weighted distance, and give 0.44 eV to phonons, so the emission peaks at 1.08 eV. Of that relaxation, 0.12 eV is the correction for the cell's size, mostly for the ions' polarisation beyond it. The motion and its forces are only those within the cell. By the forces that set off that motion, the phonons' mean energy is 28 meV, and so the Huang–Rhys factor is 15. That makes the band 0.26 eV wide at half its height in the cold, and 0.37 eV at 300 K. The two states' parabolas cross 0.67 eV up, which is the classical barrier to capture without light. Any error in HSE06's gap passes into these energies. Stiff modes rule the phonons' mean energy, so the Huang–Rhys factor is a lower bound. In our tests in GaN, this method's emission peaks were 0.15 to 0.9 eV too low.", "That near the valence-band top, and at so high a charge, (+2/+1) may not lie in the gap at all, given the error of the correction for the cell's size.", "The level (+2/+1) lies inside r²SCAN's own valence band, and would leave the gap if it moved with that edge to HSE06's. Each charge's spin was chosen at a k-point that splits degenerate levels, and in PBEsol unless another came close there, so a higher one may be the true one. Only its likeliest places were calculated, so a lower one may have been missed. Only the nearest neighbours are listed, so longer bonds may be left out."], "on_the_method": {"known_error": "This sort of defect wasn't checked systematically, but donors' levels deeper than 0.1 eV were 0.4 eV from measured ones on average, and anion vacancies' 0.6 eV; formation energies were 0.5 eV off for Schottky and Frenkel pairs, nearly all in halides, and a like calculation of neutral oxygen vacancies was 0.8 eV off."}}, "run_times": {"this_property": ["Our DFT code, r²SCAN single point, 2 runs (16 atoms): 15 s (24 k-points) and 40 s (96 k-points) on 4 vCPUs (AMD EPYC).", "Our DFT code, r²SCAN single point with band energies (16 atoms, 24 k-points, bands at 72 k-points): 18 s on 16 vCPUs (AMD EPYC).", "Our DFT code, r²SCAN single point with band energies (16 atoms, 24 k-points, bands at 5 k-points): 21 s on 4 vCPUs (AMD EPYC).", "Our DFT code, HSE06 single point (16 atoms, 36 k-points): 2.8 min on 16 vCPUs (AMD EPYC).", "Our DFT code, r²SCAN single point with band energies (16 atoms, 54 k-points, bands at 4 k-points): 33 s on 4 vCPUs (Intel Xeon Platinum 8259CL).", "Our DFT code, r²SCAN DFPT Γ-point phonons, permittivity and Born charges with their ground state (16 atoms, 36 k-points, 100-point k-mesh for the density and further k-points of its own for the field's response): 7.2 min on 4 vCPUs (Intel Xeon 6975P-C).", "pydefect, finite-size charge corrections, 16 runs: 2 to 3 s each on 4 vCPUs, summing to 34 s.", "Its runs, timed or not, include those on the perfect crystal, and any on an element, but not those behind its hull of competing phases."]}}